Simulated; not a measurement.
{"formula": "GaAs", "space_group": "F-43m", "property": "surface energy and band edges", "of": {"face": "(1 1 0)", "termination": "GaAs, with GaAs at 2.00 Å beneath it as cut"}, "method": {"name": "r²SCAN on a slab, with HSE06 for the band edges that are marked so", "program": "dft", "known_error": "In our tests on ten faces, ionisation energies were on average 0.4 eV off in HSE06 and 0.8 in r²SCAN, and up to 1.1 and 1.7 too low (MgO), and seven faces' affinities 0.3 and 0.4 eV off on average, and up to 0.9 and 1.2; the surface energy is untested."}, "notes": ["The cut breaks 8.8 Ga–As (2.45 Å) bonds per nm², for the two new faces together.", "The slab is bare and stoichiometric. A learned potential (PET-OMat) chose its cut and starting positions, from which r²SCAN relaxed it, with its middle held. A reconstruction may have been missed."], "structure": {"cell": {"a": 5.666}, "sites": [["Ga", "4a", 0, 0, 0], ["As", "4c", 0.25, 0.25, 0.25]], "relaxed_in": "r²SCAN", "starting_structure": "a measured one from the Crystallography Open Database", "slab": {"atoms": 22, "thickness_A": 22.0, "surface_cell": {"a": 4.01, "b": 5.67, "gamma": 90.0}}}, "values": {"surface_energy_J_per_m2": 0.72, "ionisation_energy_eV": 5.12, "electron_affinity_eV": 4.16, "ionisation_energy_hse06_eV": 5.29, "electron_affinity_hse06_eV": 3.94, "gap_at_face_eV": 0.96, "tensile_surface_stress_averaged_over_directions_N_per_m": 0.6, "outer_atoms_move_out_from_slab_middle_A": {"Ga": -0.45, "As": 0.23}}, "measured": ["The measured ionisation energy is 5.47 eV, on the (110) face, from the photoelectric threshold, on a crystal cleaved in vacuum (quoted by Wojas and Seroczyńska-Wojas, Annales Universitatis Mariae Curie-Skłodowska, Sectio AAA, 1989).", "A measured value depends on the face, and on how clean and flat the surface was.", "Measured: electron affinity 4.07 eV (single crystal, (110) face, photoelectric threshold minus gap).", "Measured: ionisation energy 5.47 eV ((110) face).", "Measured: ionisation energy 5.49 eV ((110) face, photothreshold).", "Measured: ionisation energy 5.56 eV ((110) face).", "Measured: surface energy 0.86 J/m² (zinc-blende, (110) face)."], "ground_state": {"method": "r²SCAN", "program": "dft", "energy_above_hull_meV_per_atom": 0, "magnetic_order": "none"}, "notes_on_the_results": {"notes": ["The remaining notes are on the crystal's structure and ground state.", "At its size, the gap in r²SCAN is typically 20 to 40% too narrow, by our tests, and can be under half the real one."]}, "run_times": {"this_property": ["The learned potential PET-OMat, screening and relaxations of candidate slabs, 4 runs (at most 128 atoms): from 18 s (1 face) to 70 s (7 faces) on 16 vCPUs, summing to 2.9 min.", "r²SCAN relaxation in a fixed cell, 4 runs (cell with vacuum): from 39 s (16 atoms, 24 k-points, 3 steps) to 83 s (22 atoms, 24 k-points, 4 steps) on 16 vCPUs, summing to 4.3 min.", "r²SCAN single point, 11 runs: from 11 s (2 atoms, 595 k-points) to 2.6 min (32 atoms, 25 k-points, cell with vacuum) on 4 vCPUs (AMD EPYC), summing to 9.5 min.", "r²SCAN single point, 9 runs: from 19 s (2 atoms, 4,900 k-points) to 20 min (64 atoms, 56 k-points, cell with vacuum) on 16 vCPUs, summing to 49 min.", "r²SCAN single point with band energies, 2 runs (cell with vacuum): 67 s (22 atoms, 35 k-points, bands at 33 k-points) and 1.7 min (32 atoms, 25 k-points, bands at 17 k-points) on 16 vCPUs (AMD EPYC).", "r²SCAN single point with band energies (2 atoms, 7×7×7 k-mesh, bands at 1 k-point): 1 s on 4 vCPUs (AMD EPYC).", "HSE06 single point with band energies (2 atoms, 7×7×7 k-mesh, bands at 1 k-point): 28 s on 16 vCPUs (Intel Xeon).", "HSE06 single point, 2 runs (cell with vacuum): 2.0 min (16 atoms, 12 k-points) and 3.5 min (24 atoms, 9 k-points) on 16 vCPUs (AMD EPYC).", "Together these used 18 vCPU-hours.", "These runs were for 5 cuts of its faces together."]}}